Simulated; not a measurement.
{"formula": "Ca3Pd4As4", "space_group": "Immm", "property": "vacancy", "of": {"defect": "As vacancy", "site": ["As", "4i", 0, 0, 0.4497], "charge": 0}, "method": {"name": "r²SCAN supercell, relaxed in a fixed cell", "program": "dft", "known_error": "In 25 pure metals the vacancy's energy was 0.3 eV from the measured one on average and up to 1.1 eV off; no alloy or metallic compound was checked, and of magnetic compounds only two oxides, whose O vacancies were 0.3 and 0.9 eV too high."}, "notes": ["It is in a supercell of 55 atoms that repeats every 9.3 Å.", "In the compound the chemical potential of As is at most its element's, and wherever it is lower, the vacancy costs less by as much.", "An element's sites are numbered in the order in which the structure lists them."], "values": {"formation_energy_with_its_atom_put_in_its_element_eV": 2.02, "the_same_with_no_atom_moved_eV": 2.35, "element_as": "black As (space group Cmce, not its usual form)", "change_of_net_moment_muB": 0.0}, "structure": {"cell": {"a": 4.132, "b": 4.269, "c": 25.093}, "sites": [["Ca", "2a", 0, 0, 0], ["Ca", "4j", 0.5, 0, 0.3527], ["Pd", "4i", 0, 0, 0.2504], ["Pd", "4j", 0.5, 0, 0.0953], ["As", "4i", 0, 0, 0.4497], ["As", "4j", 0.5, 0, 0.1922]], "relaxed_in": "r²SCAN", "starting_structure": "a calculated one from the Alexandria database"}, "ground_state": {"method": "r²SCAN", "program": "dft", "energy_above_hull_meV_per_atom": 20, "magnetic_order": "none"}, "notes_on_the_results": {"notes": ["Of the sites that DFT relaxed, the cheapest is As1.", "Relaxing moves the nearest atoms: 2 Pd by 0.68 Å inwards on average; 1 As by 1.26 Å inwards. The distances that shorten by 0.4 Å or more, to under 3.6 Å, are 2 As–Pd from 4.23 to 2.63 Å and 2 Pd–Pd from 4.27 to 2.93 Å. Further out, 2 Pd move by 0.7 Å.", "A learned potential (PET-OMat) gave DFT its first guesses. It also pushed the atoms around this vacancy to look for other minima, and the lowest that it reached in that way led DFT to the form that counts. Such a search can miss a still lower one. Also relaxed: As1 from its first guess, 0.05 eV higher (its largest move is As's 0.22 Å); As2 from its first guess, 0.32 eV higher (its largest move is Pd's 0.21 Å); As2 from a pushed guess, 0.40 eV higher (its largest move is Pd's 1.77 Å and its shortest new contact is Pd–Pd at 2.80 Å). Part of that comparison is only on the relaxation's coarser k-points.", "The remaining notes are on the crystal's structure and ground state.", "The crystal lies 20 meV per atom above another structure of this formula, one built by analogy with a form of Sr₃Pd₄As₄, in space group Pmmm."]}, "run_times": {"this_property": ["The learned potential PET-OMat, relaxations of a supercell with a vacancy (54 atoms, 2 defect positions): 50 s on 16 vCPUs (AMD EPYC).", "r²SCAN relaxation in a fixed cell, 5 runs (18 k-points): from 57 s (54 atoms, 5 steps) to 1.9 min (55 atoms, 7 steps) on 16 vCPUs, summing to 7.2 min.", "r²SCAN single point, 13 runs: from 33 s (54 atoms, 18 k-points) to 5.2 min (54 atoms, 18 k-points, spin-polarised) on 16 vCPUs, summing to 26 min.", "r²SCAN single point (11 atoms, 90 k-points): 16 s on 4 vCPUs (Intel Xeon).", "Together these used 9.2 vCPU-hours.", "Its runs, timed or not, include those on the perfect crystal, but not any shared ones behind its element's energy."]}}